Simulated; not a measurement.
{"formula": "SrPtGe", "space_group": "P-6m2", "property": "plasma frequency and Fermi velocity", "method": {"name": "r²SCAN", "program": "The DFT code and BoltzTraP2 26.3.1", "known_error": "In our tests on 28 metals, its plasma frequencies missed the measured ones by 13% in the median and were mostly too high, most of all in the magnets Fe and FeSn, at 1.7 and 2.6 times the measured."}, "notes": ["BoltzTraP2 interpolated the bands from 572 irreducible k-points. The sums over the Fermi surface are at 300 K, without spin–orbit coupling. The plasma frequency is Drude's, unscreened. All electrons are taken to have one mean free path λ, which isn't calculated. Correlations that make electrons heavier are left out."], "structure": {"cell": {"a": 4.263, "c": 4.598}, "sites": [["Sr", "1a", 0, 0, 0], ["Pt", "1d", "1/3", "2/3", 0.5], ["Ge", "1f", "2/3", "1/3", 0.5]], "relaxed_in": "r²SCAN", "starting_structure": "a calculated one from the Alexandria database"}, "values": {"plasma_frequency_eV": 5.39, "rms_fermi_velocity_1e5_m_per_s": 5.99, "resistivity_times_mean_free_path_1e-16_ohm_m2": 11.7, "lowest_plasma_frequency_eV": 2.95, "highest_plasma_frequency_eV": 6.26, "resistivity_times_mean_free_path_along_best_axis_1e-16_ohm_m2": 9.43, "resistivity_times_mean_free_path_along_worst_axis_1e-16_ohm_m2": 22.0}, "ground_state": {"method": "r²SCAN", "program": "dft", "energy_above_hull_meV_per_atom": 85, "magnetic_order": "none"}, "notes_on_the_results": {"notes": ["The plasma frequency is 6.26 eV in the ab plane and 2.95 along c, with a root mean square of 5.39. On their own k-mesh, these sums have 0.75 states per eV and atom at the Fermi level.", "The resistivity times λ is 9.43 × 10⁻¹⁶ Ω m² in the ab plane and 22.0 along c, with a harmonic mean of 11.7.", "The remaining notes are on the crystal's structure and ground state.", "The crystal lies 85 meV per atom above another structure of this formula, one from the Materials Project in space group P2_13."]}, "run_times": {"this_property": ["r²SCAN single point with band energies, 5 runs (3 atoms, 9×9×9 k-mesh): from 10 s (bands at 96 k-points) to 26 s (bands at 572 k-points) on 4 vCPUs (Intel Xeon), summing to 93 s.", "BoltzTraP2, band interpolation and Boltzmann transport, 3 runs (3 atoms, 3 bands): from 7 s (240 irreducible k-points) to 10 s (572 irreducible k-points) on 4 vCPUs (AMD EPYC), summing to 26 s.", "Together these used 7.9 vCPU-minutes."]}}